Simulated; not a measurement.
{"formula": "LaRh2GeSb", "space_group": "P4/nmm", "property": "optical response and colour of a metal", "method": {"name": "r²SCAN", "program": "dft", "known_error": "In our tests on 21 metals, its reflectance near 633 nm missed the measured one by 4 percentage points in the median, but by 19 to 28 in copper, TiN and AuAl₂, and in an earlier test by 38 in VN."}, "notes": ["The spectrum is that of independent particles, without local fields or spin–orbit coupling. The free electrons' damping isn't calculated, but taken as 0.1 eV. The transitions between bands are smeared by 0.1 eV, and their lifetimes, which would smooth peaks and dips, are left out.", "A reflectance is a flat surface's at normal incidence, and the colour is that of its mirror reflection in daylight. They and ε are means over polarisations. The film is free-standing and has that mean ε, and the sunlight is AM1.5G. The sphere is far smaller than the wavelength, and a value for a range is a mean over photon energy. The dip is the lowest clear local minimum from 390 to 750 nm, and its place is only rough.", "r²SCAN misplaces the f levels of La, so the transitions from or to them are unreliable.", "The lowest plasmon is taken as the first energy at which ε₁ rises through zero with an ε₂ under 2, or under 5 if that zero is sharp. The strongest peak of energy loss can lie far higher. Over 8 eV ε₁ often grazes zero, so the plasmon can be many eV wide, and another zero could have counted. Its energy hasn't been tested against measurement."], "values": {"unscreened_plasma_energy_of_free_electrons_eV": 3.59, "least_unscreened_plasma_energy_over_polarisations_eV": 1.93, "polarisation_of_plasmon_and_onset": "across c", "lowest_plasmon_eV": 15.65, "interband_onset_eV": null, "reflectance_percent": {"450 nm": 43, "550 nm": 40, "633 nm": 47, "650 nm": 48}, "permittivity_at_633_nm": {"ε1": -0.56, "ε2": 13}, "dip_in_reflectance": {"wavelength_nm": 540, "reflectance_percent": 40}, "interband_ε2": {"0.5 eV": 65, "0.75 eV": 45, "1 eV": 30, "1.25 eV": 22, "1.5 eV": 16, "2 eV": 12, "3 eV": 9.6, "5 eV": 7.1}, "plasmonic_quality_−ε1/ε2_at_633_nm": 0.04, "colour_CIELAB": {"L*": 71, "a*": 5, "b*": -2, "C*": 6}, "sunlight_absorbed_by_an_opaque_piece_percent": 46, "daylight_through_a_10_nm_film_percent": 37, "width_of_hyperbolic_range_eV": 0.0, "absorption_of_a_small_sphere_in_water_um2_per_um3": {"400 to 700 nm": 19, "700 to 1350 nm": 7.7}, "mean_interband_ε2_from_800_to_2500_nm": 34}, "structure": {"origin_choice": 2, "cell": {"a": 4.388, "c": 10.473}, "sites": [["La", "2c", 0.25, 0.25, 0.2691], ["Rh", "2a", 0.75, 0.25, 0], ["Rh", "2c", 0.25, 0.25, 0.6126], ["Ge", "2b", 0.75, 0.25, 0.5], ["Sb", "2c", 0.25, 0.25, 0.8605]], "relaxed_in": "r²SCAN", "starting_structure": "a calculated one from the Open Quantum Materials Database"}, "ground_state": {"method": "r²SCAN", "program": "dft", "energy_above_hull_meV_per_atom": 19, "magnetic_order": "none"}, "notes_on_the_results": {"notes": ["The free electrons' plasma energy is 3.59 eV (4.2 across c and 1.9 along c). The plasmon is given for light polarised across c, where the crystal conducts best. That polarisation's ε₁ first rises through zero at 1.73 eV, but with an ε₂ of 13 that is too damped to count as a plasmon. The lowest zero that is sharp, or has little loss, is the plasmon at 15.65 eV.", "For light polarised across c, the ε₂ of the transitions between bands is already over 1 at 0.3 eV, the lowest energy that is looked at, so no onset is given. A clear window, in which it stays under 1 just above the plasmon, is looked for only where the plasmon lies under 5 eV.", "Between 0.5 and 5 eV, a small sphere of it in water absorbs with its most prominent peak at 3.08 eV, where its cross-section for each volume is 31 μm² per μm³ and ε is 0.08 + 8.4i for the polarisation that absorbs most. By 5 eV that cross-section has risen further, to 53. The sphere's plasmon needs ε₁ near −3.5 and a small ε₂.", "From 6.61 eV to 7.27 eV, ε₁ is negative for one polarisation and positive for another, and that is the widest of several such stretches. But to count as hyperbolic it has to be larger in size than ε₂ in both, and no such range is 0.05 eV wide. Within that stretch it comes nearest at 6.73 eV, where ε is 1.1 + 6.9i across c and −1.2 + 7.1i along c."]}, "run_times": {"this_property": ["r²SCAN single point with independent-particle optics (10 atoms, 294 k-points, 147-point k-mesh for the optics, 179 bands, k·p interpolation between the k-points): 1.9 min on 4 vCPUs (AMD EPYC)."]}}